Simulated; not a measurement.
{"formula": "Sr2Rh3CuSn4", "space_group": "P-4m2", "property": "optical response and colour of a metal", "method": {"name": "r²SCAN", "program": "dft", "known_error": "In our tests on 21 metals, its reflectance near 633 nm missed the measured one by 4 percentage points in the median, but by 19 to 28 in copper, TiN and AuAl₂, and in an earlier test by 38 in VN."}, "notes": ["The spectrum is that of independent particles, without local fields or spin–orbit coupling. The free electrons' damping isn't calculated, but taken as 0.1 eV. The transitions between bands are smeared by 0.1 eV, and their lifetimes, which would smooth peaks and dips, are left out.", "A reflectance is a flat surface's at normal incidence, and the colour is that of its mirror reflection in daylight. They and ε are means over polarisations. The film is free-standing and has that mean ε, and the sunlight is AM1.5G. The sphere is far smaller than the wavelength, and a value for a range is a mean over photon energy.", "The lowest plasmon is taken as the first energy at which ε₁ rises through zero with an ε₂ under 2, or under 5 if that zero is sharp. The strongest peak of energy loss can lie far higher. Over 8 eV ε₁ often grazes zero, so the plasmon can be many eV wide, and another zero could have counted. Its energy hasn't been tested against measurement."], "values": {"unscreened_plasma_energy_of_free_electrons_eV": 4.26, "least_unscreened_plasma_energy_over_polarisations_eV": 2.72, "polarisation_of_plasmon_and_onset": "across c", "lowest_plasmon_eV": 11.85, "interband_onset_eV": null, "reflectance_percent": {"450 nm": 46, "550 nm": 57, "633 nm": 58, "650 nm": 59}, "permittivity_at_633_nm": {"ε1": -6.1, "ε2": 11}, "interband_ε2": {"0.5 eV": 90, "0.75 eV": 50, "1 eV": 29, "1.25 eV": 23, "1.5 eV": 14, "2 eV": 11, "3 eV": 6.6, "5 eV": 6.4}, "plasmonic_quality_−ε1/ε2_at_633_nm": 0.56, "colour_CIELAB": {"L*": 79, "a*": 2, "b*": 9, "C*": 10}, "sunlight_absorbed_by_an_opaque_piece_percent": 36, "daylight_through_a_10_nm_film_percent": 42, "width_of_hyperbolic_range_eV": 0.0, "absorption_of_a_small_sphere_in_water_um2_per_um3": {"400 to 700 nm": 31, "700 to 1350 nm": 5.7}, "mean_interband_ε2_from_800_to_2500_nm": 36}, "structure": {"cell": {"a": 4.615, "c": 10.478}, "sites": [["Sr", "2g", 0, 0.5, 0.2427], ["Rh", "1a", 0, 0, 0], ["Rh", "2g", 0, 0.5, 0.6277], ["Cu", "1b", 0.5, 0.5, 0], ["Sn", "1c", 0.5, 0.5, 0.5], ["Sn", "1d", 0, 0, 0.5], ["Sn", "2g", 0, 0.5, 0.8786]], "relaxed_in": "r²SCAN", "starting_structure": "a calculated one from the Alexandria database"}, "ground_state": {"method": "r²SCAN", "program": "dft", "energy_above_hull_meV_per_atom": 42, "magnetic_order": "none"}, "notes_on_the_results": {"notes": ["The free electrons' plasma energy is 4.26 eV (4.8 across c and 2.7 along c). The plasmon is given for light polarised across c, where the crystal conducts best. That polarisation's ε₁ first rises through zero at 3.56 eV, but with an ε₂ of 5.6 that is too damped to count as a plasmon. The lowest zero that is sharp, or has little loss, is the plasmon at 11.85 eV.", "Up to 8 eV, the mean ε₂ of the transitions between bands has a local peak of 6.8 at 5.1 eV. For light polarised across c, the ε₂ of the transitions between bands is already over 1 at 0.3 eV, the lowest energy that is looked at, so no onset is given. A clear window, in which it stays under 1 just above the plasmon, is looked for only where the plasmon lies under 5 eV.", "At 633 nm, depending on the polarisation, it reflects 56% across c and 62% along c, a contrast of 6 points.", "Between 0.5 and 5 eV, a small sphere of it in water absorbs with its most prominent peak at 3.40 eV, where its cross-section for each volume is 54 μm² per μm³ and ε is −1.1 + 4.6i for the polarisation that absorbs most. The sphere's plasmon needs ε₁ near −3.5 and a small ε₂.", "From 6.09 eV to 7.32 eV, ε₁ is negative for one polarisation and positive for another, and that is the widest of several such stretches. But to count as hyperbolic it has to be larger in size than ε₂ in both, and no such range is 0.05 eV wide. Within that stretch it comes nearest at 6.80 eV, where ε is −0.57 + 5.9i across c and 0.50 + 5.2i along c."]}, "run_times": {"this_property": ["r²SCAN single point with independent-particle optics (10 atoms, 294 k-points, 147-point k-mesh for the optics, 166 bands, k·p interpolation between the k-points): 2.4 min on 4 vCPUs (AMD EPYC)."]}}